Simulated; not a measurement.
{"series": "On α-AlF₃(01-12) at its fivefold site, GaL₃ hands one L to one Al atom, and leaves with one of the surface's halogen atoms", "what_changes": "the ligand L", "about": "These values are gathered from the members' own records, and the series may have further members that aren't given here. A pair of members is compared in the methods that have both. The methods disagree on it if two put it in opposite orders, each by more than any stated margin, and it's otherwise too close to tell if one is within that margin. Signs are counted likewise. A percentage is null where the mean size is within the margin. Agreement between methods doesn't show that they're right.", "quantities": [{"quantity": "the largest rise on the whole way from the reactants to the products, any desorption included, in eV", "methods_and_checks": ["A model of a step in thermal atomic layer etching. Materials and reagents are varied systematically, so this pair needn't be a known or workable etch. A star marks what is bound to the surface. Each gas is the one written molecule, though some would condense or form dimers, as those of Al and Ga do strongly. Plane-wave PAW DFT on slabs in the DFT code, with no zero-point terms. A learned potential proposed the structures, r²SCAN+rVV10 converged them, and any other method is a single point on those. This sort missed our check against the temperatures at which chlorosilanes begin to exchange Cl for F on fluoride powders, which tests only an order. Over 14 cases, the path's highest point over the free reagent in r²SCAN+rVV10 put 16 of 22 like pairs (73%) in the measured order, where the mark was 75% and chance gives 50%. No other reagent or sort of surface was tested. Si(CH₃)₄, which doesn't react, lay above SiCl₄ on 5 of the 5 fluorides that have both values, where the mark was 5 of 6. No single step's measured barrier was found. RPBE has no dispersion term, so can put a state that dispersion binds, as it does a large adsorbed molecule, far too high. The methods' agreement is therefore also counted without it. A search with twice the effort and another seed led DFT to a highest saddle or a product over 0.1 eV lower in 8 of 28 repeated cases (by up to 1.19 eV), and to another sort of outcome in 3. On bare oxides alone, it found a lower one in 4 of 7. "], "members": [{"member": "CH₃", "note": "F* + Ga(CH₃)₃ → CH₃* + GaF(CH₃)₂. Ga goes to a terminal F that isn't bonded to that Al atom. In r²SCAN+rVV10 it is the leaving molecule's desorption (with any later settling of the surface), after the exchange, from the most strongly bound state that a separate search found, into which no path was calculated. Along the path alone it's 2.97 eV. No saddle was found on its path. Its own record lists a doubt.", "r²SCAN+rVV10": 3.17, "HSE06-D3(BJ)": 3.0, "rev-vdW-DF2": 2.77, "RPBE": 1.88, "ωB97M-V": 3.09}, {"member": "Cl", "note": "F* + GaCl₃ → Cl* + GaFCl₂. Ga goes to a terminal F that isn't bonded to that Al atom. Once the gas had left, the ligand moved to another atom. The path was followed only to where the leaving halogen is still bonded to the surface, so a saddle may follow, and the rise may be larger. In r²SCAN+rVV10 it counts from a deeper bound state that a separate search found, into which no path was calculated. Along the path alone it's 2.62 eV. No saddle was found on its path. Its own record lists a doubt.", "r²SCAN+rVV10": 2.82, "HSE06-D3(BJ)": 2.56, "rev-vdW-DF2": 2.26, "RPBE": 1.03, "ωB97M-V": 2.67}, {"member": "NMe₂", "note": "F* + Ga(NMe₂)₃ → NMe₂* + GaF(NMe₂)₂. NMe₂ is dimethylamide. Ga goes to a terminal F that isn't bonded to that Al atom. The Ga–F bond is already made at the path's start, and its forming may have a barrier. In r²SCAN+rVV10 this path's own products lie 2.4 eV above the saddle. Other bonds changed too, so its value isn't this step's."}], "agreement": {"margin": 0.03, "all methods but RPBE": {"on_each_member's_sign": {"agree": 2, "disagree": 0}, "on_each_pair's_order": {"agree": 1, "disagree": 0}}, "all methods": {"on_each_member's_sign": {"agree": 2, "disagree": 0}, "on_each_pair's_order": {"agree": 1, "disagree": 0}}, "HSE06-D3(BJ) against r²SCAN+rVV10": {"on_each_member's_sign": {"agree": 2, "disagree": 0}, "on_each_pair's_order": {"agree": 1, "disagree": 0}, "mean_difference": -0.215, "mean_absolute_difference_as_percent_of_the_mean_size": 7.2, "mean_absolute_difference_in_changes_between_members_as_percent_of_their_mean_size": 25.7}, "rev-vdW-DF2 against r²SCAN+rVV10": {"on_each_member's_sign": {"agree": 2, "disagree": 0}, "on_each_pair's_order": {"agree": 1, "disagree": 0}, "mean_difference": -0.48, "mean_absolute_difference_as_percent_of_the_mean_size": 16.0, "mean_absolute_difference_in_changes_between_members_as_percent_of_their_mean_size": 45.7}, "ωB97M-V against r²SCAN+rVV10": {"on_each_member's_sign": {"agree": 2, "disagree": 0}, "on_each_pair's_order": {"agree": 1, "disagree": 0}, "mean_difference": -0.115, "mean_absolute_difference_as_percent_of_the_mean_size": 3.8, "mean_absolute_difference_in_changes_between_members_as_percent_of_their_mean_size": 20.0}, "RPBE against r²SCAN+rVV10": {"on_each_member's_sign": {"agree": 2, "disagree": 0}, "on_each_pair's_order": {"agree": 1, "disagree": 0}, "mean_difference": -1.54, "mean_absolute_difference_as_percent_of_the_mean_size": 51.4, "mean_absolute_difference_in_changes_between_members_as_percent_of_their_mean_size": 142.9}}}, {"quantity": "the adsorption energy, in eV", "methods_and_checks": ["A model of a step in thermal atomic layer etching. Materials and reagents are varied systematically, so this pair needn't be a known or workable etch. A star marks what is bound to the surface. Each gas is the one written molecule, though some would condense or form dimers, as those of Al and Ga do strongly. Plane-wave PAW DFT on slabs in the DFT code, with no zero-point terms. A learned potential proposed the structures, r²SCAN+rVV10 converged them, and any other method is a single point on those. This sort missed our check against the temperatures at which chlorosilanes begin to exchange Cl for F on fluoride powders, which tests only an order. Over 14 cases, the path's highest point over the free reagent in r²SCAN+rVV10 put 16 of 22 like pairs (73%) in the measured order, where the mark was 75% and chance gives 50%. No other reagent or sort of surface was tested. Si(CH₃)₄, which doesn't react, lay above SiCl₄ on 5 of the 5 fluorides that have both values, where the mark was 5 of 6. No single step's measured barrier was found. RPBE has no dispersion term, so can put a state that dispersion binds, as it does a large adsorbed molecule, far too high. The methods' agreement is therefore also counted without it. A search with twice the effort and another seed led DFT to a highest saddle or a product over 0.1 eV lower in 8 of 28 repeated cases (by up to 1.19 eV), and to another sort of outcome in 3. On bare oxides alone, it found a lower one in 4 of 7. "], "members": [{"member": "CH₃", "note": "F* + Ga(CH₃)₃ → CH₃* + GaF(CH₃)₂. The gas is bound as an adduct, by its Ga to the surface's F. Its own record lists a doubt.", "r²SCAN+rVV10": -1.49, "HSE06-D3(BJ)": -1.35, "rev-vdW-DF2": -1.21, "RPBE": -0.2, "ωB97M-V": -1.39}, {"member": "Cl", "note": "F* + GaCl₃ → Cl* + GaFCl₂. The gas is bound as an adduct, by its Ga to the surface's F. Once the gas had left, the ligand moved to another atom. Its own record lists a doubt.", "r²SCAN+rVV10": -1.92, "HSE06-D3(BJ)": -1.71, "rev-vdW-DF2": -1.42, "RPBE": -0.12, "ωB97M-V": -1.8}, {"member": "NMe₂", "note": "F* + Ga(NMe₂)₃ → NMe₂* + GaF(NMe₂)₂. NMe₂ is dimethylamide. The gas is bound as an adduct, by its Ga to the surface's F. Its own record lists a doubt.", "r²SCAN+rVV10": -3.5, "HSE06-D3(BJ)": -3.15, "rev-vdW-DF2": -2.87, "RPBE": -0.49}], "agreement": {"margin": 0.03, "all methods but RPBE": {"on_each_member's_sign": {"agree": 3, "disagree": 0}, "on_each_pair's_order": {"agree": 3, "disagree": 0}}, "all methods": {"on_each_member's_sign": {"agree": 3, "disagree": 0}, "on_each_pair's_order": {"agree": 2, "disagree": 1}}, "HSE06-D3(BJ) against r²SCAN+rVV10": {"on_each_member's_sign": {"agree": 3, "disagree": 0}, "on_each_pair's_order": {"agree": 3, "disagree": 0}, "mean_difference": 0.233, "mean_absolute_difference_as_percent_of_the_mean_size": 10.1, "mean_absolute_difference_in_changes_between_members_as_percent_of_their_mean_size": 10.4}, "rev-vdW-DF2 against r²SCAN+rVV10": {"on_each_member's_sign": {"agree": 3, "disagree": 0}, "on_each_pair's_order": {"agree": 3, "disagree": 0}, "mean_difference": 0.47, "mean_absolute_difference_as_percent_of_the_mean_size": 20.4, "mean_absolute_difference_in_changes_between_members_as_percent_of_their_mean_size": 17.4}, "ωB97M-V against r²SCAN+rVV10": {"on_each_member's_sign": {"agree": 2, "disagree": 0}, "on_each_pair's_order": {"agree": 1, "disagree": 0}, "mean_difference": 0.11, "mean_absolute_difference_as_percent_of_the_mean_size": 6.5, "mean_absolute_difference_in_changes_between_members_as_percent_of_their_mean_size": 4.7}, "RPBE against r²SCAN+rVV10": {"on_each_member's_sign": {"agree": 3, "disagree": 0}, "on_each_pair's_order": {"agree": 2, "disagree": 1}, "mean_difference": 2.03, "mean_absolute_difference_as_percent_of_the_mean_size": 88.3, "mean_absolute_difference_in_changes_between_members_as_percent_of_their_mean_size": 85.6}}}, {"quantity": "the reaction energy, in eV", "methods_and_checks": ["A model of a step in thermal atomic layer etching. Materials and reagents are varied systematically, so this pair needn't be a known or workable etch. A star marks what is bound to the surface. Each gas is the one written molecule, though some would condense or form dimers, as those of Al and Ga do strongly. Plane-wave PAW DFT on slabs in the DFT code, with no zero-point terms. A learned potential proposed the structures, r²SCAN+rVV10 converged them, and any other method is a single point on those. This sort missed our check against the temperatures at which chlorosilanes begin to exchange Cl for F on fluoride powders, which tests only an order. Over 14 cases, the path's highest point over the free reagent in r²SCAN+rVV10 put 16 of 22 like pairs (73%) in the measured order, where the mark was 75% and chance gives 50%. No other reagent or sort of surface was tested. Si(CH₃)₄, which doesn't react, lay above SiCl₄ on 5 of the 5 fluorides that have both values, where the mark was 5 of 6. No single step's measured barrier was found. RPBE has no dispersion term, so can put a state that dispersion binds, as it does a large adsorbed molecule, far too high. The methods' agreement is therefore also counted without it. A search with twice the effort and another seed led DFT to a highest saddle or a product over 0.1 eV lower in 8 of 28 repeated cases (by up to 1.19 eV), and to another sort of outcome in 3. On bare oxides alone, it found a lower one in 4 of 7. "], "members": [{"member": "CH₃", "note": "F* + Ga(CH₃)₃ → CH₃* + GaF(CH₃)₂. Its own record lists a doubt.", "r²SCAN+rVV10": 1.48, "HSE06-D3(BJ)": 1.48, "rev-vdW-DF2": 1.36, "RPBE": 1.49, "ωB97M-V": 1.45}, {"member": "Cl", "note": "F* + GaCl₃ → Cl* + GaFCl₂. Once the gas had left, the ligand moved to another atom. A first search with the ligand held on the reacting atom put it 0.7 eV higher in r²SCAN+rVV10. Its own record lists a doubt.", "r²SCAN+rVV10": 0.7, "HSE06-D3(BJ)": 0.68, "rev-vdW-DF2": 0.69, "RPBE": 0.75, "ωB97M-V": 0.68}, {"member": "NMe₂", "note": "F* + Ga(NMe₂)₃ → NMe₂* + GaF(NMe₂)₂. NMe₂ is dimethylamide. The surface after is in the lowest form that was found with the ligand on that atom, and not the path's own. Its own record lists a doubt.", "r²SCAN+rVV10": 0.49, "rev-vdW-DF2": 0.47, "RPBE": 0.94, "HSE06-D3(BJ)": 0.54, "ωB97M-V": 0.43}], "agreement": {"margin": 0.03, "all methods but RPBE": {"on_each_member's_sign": {"agree": 3, "disagree": 0}, "on_each_pair's_order": {"agree": 3, "disagree": 0}}, "all methods": {"on_each_member's_sign": {"agree": 3, "disagree": 0}, "on_each_pair's_order": {"agree": 2, "disagree": 1}}, "HSE06-D3(BJ) against r²SCAN+rVV10": {"on_each_member's_sign": {"agree": 3, "disagree": 0}, "on_each_pair's_order": {"agree": 3, "disagree": 0}, "mean_difference": 0.01, "mean_absolute_difference_as_percent_of_the_mean_size": 2.6, "mean_absolute_difference_in_changes_between_members_as_percent_of_their_mean_size": 7.1}, "rev-vdW-DF2 against r²SCAN+rVV10": {"on_each_member's_sign": {"agree": 3, "disagree": 0}, "on_each_pair's_order": {"agree": 3, "disagree": 0}, "mean_difference": -0.05, "mean_absolute_difference_as_percent_of_the_mean_size": 5.6, "mean_absolute_difference_in_changes_between_members_as_percent_of_their_mean_size": 11.1}, "ωB97M-V against r²SCAN+rVV10": {"on_each_member's_sign": {"agree": 3, "disagree": 0}, "on_each_pair's_order": {"agree": 3, "disagree": 0}, "mean_difference": -0.0367, "mean_absolute_difference_as_percent_of_the_mean_size": 4.1, "mean_absolute_difference_in_changes_between_members_as_percent_of_their_mean_size": 4.0}, "RPBE against r²SCAN+rVV10": {"on_each_member's_sign": {"agree": 3, "disagree": 0}, "on_each_pair's_order": {"agree": 2, "disagree": 1}, "mean_difference": 0.17, "mean_absolute_difference_as_percent_of_the_mean_size": 19.1, "mean_absolute_difference_in_changes_between_members_as_percent_of_their_mean_size": 44.4}}}]}